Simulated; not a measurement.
{"formula": "CaPdPtGa2", "space_group": "P4/nmm", "property": "relaxed structure and formation energy", "method": {"name": "r²SCAN", "program": "our DFT code", "known_error": "On alloys and other crystals with few anions or none in our tests, it missed measured formation enthalpies by 0.05 eV per atom and volumes by 1.5% on average. Its competing phases and elements may have used any of our builds. Put on one zero, their energies agreed within 0.13 meV per atom in nine of ten, but about one magnetic run in fifty ended in another state."}, "notes": ["A learned potential took the relaxation's first steps, and DFT finished it. No distortion of lower symmetry was looked for, except any that an order of spins or orbitals brings, so the crystal may be unstable against one.", "The values with spin–orbit coupling rest on a further run, with no atom moved. All the others leave it out. In our tests on six compounds, our DFT code and VASP differed by 0.01 eV per atom on average in the coupling's effect on the formation energy.", "The hull is built from a list of measured and predicted phases of these elements, in the same method. Most of those were relaxed by a learned potential and then loosely by DFT, which in a few left the potential's cell as it was.", "In our tests the cohesive energies of 22 transition metals missed by 0.4 eV per atom on average, and a compound carries its elements' errors in proportion.", "The states at the Fermi level are averaged over about 0.1 eV.", "A label such as Ga1 counts that element's sites, in the structure's order.", "The formation energy is relative to fcc Ca, fcc Pd (ferromagnetic in r²SCAN, unlike the real metal; the moments lower that metal by about 10 meV per Pd atom), fcc Pt and α-Ga.", "Our list of phases has no other structure of this formula, so none was compared."], "values": {"formation_energy_eV_per_atom": -0.886, "energy_above_hull_meV_per_atom": 0, "cohesive_energy_eV_per_atom": 4.39, "band_gap_eV": 0.0, "states_at_fermi_level_per_eV_per_atom": 0.53, "unenhanced_sommerfeld_coefficient_mJ_per_K2_per_mol_of_atoms": 1.25, "density_g_per_cm3": 8.54, "volume_Å3_per_atom": 18.71, "magnetic_order": "none", "formation_energy_with_spin_orbit_eV_per_atom": -0.875, "band_gap_with_spin_orbit_eV": 0.0, "states_at_fermi_level_with_spin_orbit_per_eV_per_atom": 0.51, "dimensions_of_bonding": 3, "is_polar": false, "nearest_neighbours_Å": {"Pt–Ga": 2.47, "Pd–Ga": 2.51, "Ca–Pt": 3.2}, "neighbours": {"Ca": "4 Pt at 3.20 Å, 8 Ga (4 at 3.25 and 4 at 3.34 Å) and 4 Pd at 3.41 Å", "Pd": "4 Ga at 2.51 Å, 4 Pd at 2.98 Å and 4 Ca at 3.41 Å [distorted cuboctahedron]", "Pt": "5 Ga (1 at 2.47 and 4 at 2.55 Å) and 4 Ca at 3.20 Å", "Ga1": "4 Pt at 2.55 Å, 4 Ga at 2.98 Å and 4 Ca at 3.34 Å [distorted cuboctahedron]", "Ga2": "1 Pt at 2.47 Å, 4 Pd at 2.51 Å and 4 Ca at 3.25 Å"}, "lowest_mixture_of_other_formulas": [{"formula": "CaPd3Ga2", "space_group": "Imma", "share_of_atoms": 0.343, "formation_energy_eV_per_atom": -0.818, "structure_is_from": "our own calculations"}, {"formula": "Ca2Pt3Ga5", "space_group": "Ibam", "share_of_atoms": 0.286, "formation_energy_eV_per_atom": -0.875, "structure_is_by_analogy": true}, {"formula": "Ca2PdPt3Ga4", "space_group": "P-4m2", "share_of_atoms": 0.286, "formation_energy_eV_per_atom": -0.925, "structure_is_from": "Alexandria"}, {"formula": "CaPtGa", "space_group": "Pnma", "share_of_atoms": 0.086, "formation_energy_eV_per_atom": -0.989, "structure_is_from": "the Materials Project"}], "energy_above_that_mixture_meV_per_atom": -6}, "structure": {"origin_choice": 2, "cell": {"a": 4.209, "c": 10.561}, "sites": [["Ca", "2c", 0.25, 0.25, 0.2539], ["Pd", "2a", 0.75, 0.25, 0], ["Pt", "2c", 0.25, 0.25, 0.6358], ["Ga", "2b", 0.75, 0.25, 0.5], ["Ga", "2c", 0.25, 0.25, 0.8699]], "relaxed_in": "r²SCAN", "before_relaxation": {"source": "a calculated one from the Open Quantum Materials Database", "space_group": "P4/nmm", "origin_choice": 2, "cell": {"a": 4.313, "c": 10.373}, "sites": [["Ca", "2c", 0.25, 0.25, 0.2502], ["Pd", "2a", 0.75, 0.25, 0], ["Pt", "2c", 0.25, 0.25, 0.6335], ["Ga", "2b", 0.75, 0.25, 0.5], ["Ga", "2c", 0.25, 0.25, 0.8719]]}}, "notes_on_the_results": {"notes": ["The relaxed crystal is itself among the listed phases, one from OQMD.", "No lower state came from starting with parallel or opposed spins."]}, "run_times": {"relaxation_and_ground_state": ["The learned potential PET-MAD, first guess at the structure, which DFT may not use (10 atoms): 12 s on 4 vCPUs (AMD EPYC).", "Our DFT code, r²SCAN single point, 5 runs (10 atoms): from 10 s (196 k-points, light settings) to 19 s (486 k-points) on 4 vCPUs (AMD EPYC), summing to 79 s.", "Our DFT code, r²SCAN relaxation (10 atoms, 196 k-points, 8 steps): 25 s on 4 vCPUs (AMD EPYC).", "Our DFT code, r²SCAN single point, 4 runs (10 atoms, light settings): from 11 s (200 k-points) to 23 s (196 k-points, spin-polarised) on 4 vCPUs (AMD EPYC), summing to 62 s.", "Our DFT code, r²SCAN single point, 3 runs (20 atoms, spin-polarised, light settings): from 14 s (98 k-points) to 23 s (108 k-points) on 16 vCPUs (AMD EPYC), summing to 56 s.", "Our DFT code, r²SCAN single point with band energies (10 atoms, 256 k-points, bands at 126 k-points): 12 s on 16 vCPUs (AMD EPYC).", "Our DFT code, r²SCAN single point with density of states (10 atoms, 147 k-points, 1,176-point k-mesh for the density of states): 13 s on 4 vCPUs (AMD EPYC).", "Our DFT code, r²SCAN+SOC single point with density of states (10 atoms, 147 k-points, 1,176-point k-mesh for the density of states): 36 s on 16 vCPUs (AMD EPYC).", "Together these used 40 vCPU-minutes."]}}